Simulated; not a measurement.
{"formula": "CsKCuBr4", "space_group": "P2_1/m", "property": "magnetic ordering temperature, exchange couplings and magnons", "method": {"name": "r²SCAN+U+rVV10 (U = 3 eV on Cu) fit to collinear orders' energies, with a classical Monte Carlo", "program": "The DFT code and UppASD 6.0.2", "known_error": "Our tests had too few crystals with such spins to give its error."}, "notes": ["These values belong to the calculated collinear order, which may well not be the real one, and another order would have others.", "The couplings are from the energies of collinear orders, with the relaxed crystal held. 15 runs were made, in cells of up to 28 atoms. The k-meshes have 24 to 40 points.", "Without a U, this fit gave KCuF₃ five times its measured temperature, so with spins on Cu its temperatures may be far too high.", "The Curie–Weiss temperature is much rougher than an ordering temperature, and can have the wrong sign where couplings compete.", "A coupling's neighbours are the number of such pairs that an atom of its first site has, on average.", "With the same couplings, quantum spins S would have mean-field and Curie–Weiss temperatures (S + 1)/S times as large as these classical ones.", "With a U the couplings and magnons may still be too strong. Classical spins order too low, which can hide that in the temperature.", "The remaining notes are on the crystal's structure and ground state.", "In our tests on five chlorides and bromides, the gap in r²SCAN with a U was up to 1.5 eV too narrow.", "r²SCAN+U+rVV10 can choose the wrong magnetic order, or give one to a crystal that really has none."], "caution": "Some of these results are doubtful; see the notes after them.", "values": {"neel_temperature_K": null, "mean_field_temperature_K": null, "curie_weiss_temperature_K": -8.3, "model_keeps_the_order": null, "magnon_bandwidth_meV": null, "mean_spins_with_what_they_induce_μB": {"Cu": 1.0}, "chief_couplings": [{"pair": "Cu–Cu", "distance_Å": 5.96, "neighbours": 2, "spins": "half opposed", "J_meV": -0.32}, {"pair": "Cu–Cu", "distance_Å": 6.32, "neighbours": 2, "spins": "opposed", "J_meV": -0.22}, {"pair": "Cu–Cu", "distance_Å": 6.8, "neighbours": 2, "spins": "half opposed", "J_meV": 0.04}, {"pair": "Cu–Cu", "distance_Å": 6.82, "neighbours": 2, "spins": "half opposed", "J_meV": 0.07}, {"pair": "Cu–Cu", "distance_Å": 7.68, "neighbours": 2, "spins": "opposed", "J_meV": -0.63}]}, "structure": {"cell": {"a": 6.325, "b": 7.678, "c": 9.717, "beta": 100.84}, "sites": [["Cs", "2e", 0.2327, 0.25, 0.4136], ["K", "2e", 0.6627, 0.25, 0.9557], ["Cu", "2e", 0.1215, 0.25, 0.7932], ["Br", "2e", 0.1856, 0.25, 0.0424], ["Br", "2e", 0.7897, 0.25, 0.633], ["Br", "4f", 0.2817, 0.5179, 0.7465]], "relaxed_in": "r²SCAN+U+rVV10 (U = 3 eV on Cu)", "starting_structure": "a calculated one from the Alexandria database"}, "ground_state": {"method": "r²SCAN+U+rVV10", "program": "dft", "energy_above_hull_meV_per_atom": 23, "magnetic_order": "antiferromagnetic"}, "notes_on_the_results": {"notes": ["They are fitted to E = −Σ J e·e over pairs of unit vectors, so a positive J favours parallel spins. There are 6 couplings, out to 9.0 Å, which take in those of longer bonds. Of the couplings, 1 is too small to tell from none, and taken as none. The fit misses the energies by 0.04 meV per spin, where those energies span 1.9 meV per spin. So large a misfit could hide weak couplings that matter, so the results are rough.", "All of one atom's couplings add up to: Cu +1.70 meV. In such a sum each counts as positive where it favours this order. In the model, parallel spins lie 1.9 meV per spin above this order, with the structure held.", "Cooled in UppASD, the model ends in a spiral or canted state, 0.04 meV per spin below this order. That gain is 3.9% of the cooled state's energy. In that state the Cu–Cu pairs at 5.96 Å that are parallel in this order have a mean cosine of −0.11, and the Cu–Cu pairs at 5.96 Å that are opposed in this order have a mean cosine of −0.18. The gain is under twice what the fit misses its own energies by, so it doesn't show which state is really lower.", "In a classical Monte Carlo (UppASD) the cooled state orders at 3.0 K, against 6.6 K in mean field. Since that state isn't the collinear order that was calculated, neither of its temperatures is given as a value. In one direction its order has next to no stiffness, since its layers or chains are hardly coupled or since couplings cancel, and a lone layer or chain of such spins never quite orders. So the Monte Carlo's figure is only an estimate: the temperature at which the order spreads across the finite sample that was simulated, or across one of its layers. Whether and where the real crystal orders would depend on its anisotropy and on quantum fluctuations, which are left out."]}, "run_times": {"this_property": ["r²SCAN+U+rVV10 single point, 15 runs (spin-polarised): from 10 s (14 atoms, 40 k-points) to 51 s (28 atoms, 24 k-points) on 16 vCPUs, summing to 7.0 min.", "UppASD, classical Heisenberg Monte Carlo temperature scan with the model's ground state (4 spins and 20 couplings per cell, supercells of some thousands of spins): 76 s on 16 vCPUs (AMD EPYC).", "Together these used 2.2 vCPU-hours."]}}